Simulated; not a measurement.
{"formula": "SrCu4F12", "space_group": "Im-3", "property": "magnetic moments under pressure", "method": {"name": "r²SCAN, from cells of slightly less and more volume with the shape and atoms relaxed, at 0 K", "program": "dft", "known_error": "In our tests of r²SCAN on three strongly magnetic metals, the net moment's fall with pressure was within 12% of the measured one in two of them, but three times too small in YFe₂, and in 29 crystals whose d ln m/d ln V was 1 or more, another meta-GGA found no magnetic order in half, and typically differed by a factor of two in the rest."}, "notes": ["The remaining notes are on the crystal's structure and ground state.", "Without a U, r²SCAN can turn an insulating oxide or halide with moments into a metal.", "r²SCAN can give a metal moments that are too large, or that the real one lacks, and can choose the wrong order."], "caution": "The crystal's structure or ground state is in some doubt; see the notes after the results.", "values": {"log_moment_slope_with_log_volume": -0.56, "hydrostatic_bulk_modulus_GPa": 42.2}, "structure": {"cell": {"a": 7.642}, "sites": [["Sr", "2a", 0, 0, 0], ["Cu", "8c", 0.25, 0.25, 0.25], ["F", "24g", 0, 0.215, 0.2648]], "relaxed_in": "r²SCAN", "starting_structure": "a calculated one from the Open Quantum Materials Database"}, "ground_state": {"method": "r²SCAN", "program": "dft", "energy_above_hull_meV_per_atom": 0, "magnetic_order": "antiferromagnetic"}, "notes_on_the_results": {"notes": ["With 2% less and more volume (steps of 0.02 in ln V), and the shape and atoms relaxed, in the same magnetic order, the pressure changes by +0.88 and −0.81 GPa, which is a bulk modulus of 42.2 GPa.", "The integral of the spin density's size, which is 0.28 μB per atom, changes by +1.08% when squeezed and by −1.15% when stretched, so d ln m/d ln V is −0.56.", "The remaining notes are on the crystal's structure and ground state.", "In its magnetic order, a distortion strains the crystal by up to 2.5% and shifts atoms by up to 0.04 Å, which is averaged out in the structure that is given."]}, "run_times": {"this_property": ["r²SCAN relaxation in a fixed cell, 6 runs (17 atoms, 500 k-points, spin-polarised): from 54 s (3 steps) to 92 s (4 steps) on 16 vCPUs (AMD EPYC), summing to 7.3 min."]}}